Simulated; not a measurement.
{"formula": "InAs", "crystal": "InAs", "space_group": "F-43m", "property": "how much a point defect lowers the lattice thermal conductivity", "of": {"defect": "Ge on As's site", "site": "4c (0.25, 0.25, 0.25)", "charge": -1, "unpaired_electrons": 0, "guest's_distance_from_that_site_in_r²SCAN_Å": 0.0, "masses_amu": {"Ge": 72.6, "As": 74.9}, "1e20_per_cm3_as_percent_of_the_atoms": 0.29}, "series": ["Defects on As's site in InAs, at a charge of −1, as scatterers of heat", "Ge on As's site in InAs, at each charge, as a scatterer of heat", "Ge on As's site in different crystals, at a charge of −1, as a scatterer of heat"], "method": {"programs": "VASP 6.6.1 for the forces, phono3py 4.13 for three-phonon scattering and the Boltzmann equation, FourPhonon 1.3 for four-phonon scattering, and our own scripts for the sum over the three lowest branches, isotope scattering (by Tamura's formula), relaxations, force constants and T-matrix", "steps": ["The defect's spin and starting structure were taken from a separate search of ours in VASP, among several structures.", "It was relaxed in r²SCAN in supercells of 64 and 216 sites, and from r²SCAN's structure in HSE06 and in PBEsol in 64, each at that method's own lattice constants, in a uniform background charge. Since one k-point can distort a defect in the small supercell, r²SCAN relaxed it there with 4 symmetric ones, and the force that one alone then leaves was taken out of the other two methods' relaxations. Its distances and stretching constants are given for the large supercell in r²SCAN, and for the small one in the other two.", "In each of those, force constants were calculated for the guest and its first neighbours, and for any far-moved or spin-bearing atoms and their neighbours, by moves of ±0.02 Å, with symmetry used for equivalent atoms. In r²SCAN's small supercell that was done for the nearest 17 atoms, out to about the second neighbours, and every method takes the outer ones' part from there. HSE06 and PBEsol take the change from the small supercell to the large one from r²SCAN. Further out, to about 12 Å, the change in the force constants comes from the defect's strain and the pure crystal's third-order constants.", "Each phonon's rate of scattering is the T-matrix's, which holds to all orders for one defect in an endless crystal (after Mingo and others, 2010). It's averaged over the defect's orientations, multiplied by the concentration, and added to the phonon's other rates. A rate that is given for a frequency is a weighted mean over the phonons within about 12% of it, each scaled to it as the fourth power (or within about 20% and as the square, for the pure crystal's). So near a sharp resonance it can be far from the rate at that very frequency. Mass and bonds interfere, so their separate parts don't add up to the whole. A resonance here is a frequency at which one scattering channel's phase shift rises through an odd multiple of π/2, where that channel scatters as strongly as it can. It may be sharp or very broad, and is counted only if the shift goes on by at least 0.1π before it falls back. The shifts are found with the crystal's spectrum smoothed over about 0.2% of its highest frequency, so a resonance that needs a sharper feature of that spectrum, such as a flat band's edge, isn't counted. In 200 tests on coarser grids of frequencies and wavevectors, 96% gave the same result within 3%. In the others the lowest resonance moved by up to 60%, or was found on only one grid.", "The pure crystal was relaxed in each method, at 0 K and with no thermal expansion. HSE06's was relaxed in r²SCAN with the hybrid's change in the forces and stress added, as found in a supercell of 64 atoms.", "Its harmonic force constants come from moving each atom by ±0.02 Å, in r²SCAN in a supercell of 216 atoms. HSE06's and PBEsol's are those, plus the method's own difference from r²SCAN in 64 atoms. Each supercell has one k-point, away from Γ, and a cutoff of 420 eV. The host's In has its d shell in the PAW core. The dipoles' long-range part has VASP's Born charges in PBEsol, and the electronic permittivity in HSE06 from our DFT code. It's multiplied by 1.01 in HSE06 and 0.86 in PBEsol, as fitted to their distant force constants.", "Its third- and fourth-order constants were fitted to the forces in small, randomly shaken supercells, in r²SCAN and in PBEsol. HSE06 has no fit of its own. It takes r²SCAN's, with the third order multiplied by 1.03, the ratio of the two methods' cubic forces in one shaken supercell.", "The conductivity is the lattice's alone, with three-phonon, four-phonon and natural isotope scattering, and is a mean over directions unless one is named. Relaxation times were summed over a mesh of 29,791 wavevectors, except in the three lowest branches, which our own script summed over 6,000 distinct ones that crowd towards Γ. There the three- and four-phonon rates are interpolated, with the three-phonon ones near Γ calculated on meshes two and four times as fine. For longer waves than were calculated, both are taken to fall as the square of the frequency. What the full solution of the Boltzmann equation adds to the relaxation times' result was taken from a mesh of 9,261 wavevectors, and the tunnelling between branches was added."], "known_error": "This method missed our pass mark against measurements at 300 K. For 11 impurities that give few free carriers, r²SCAN's added thermal resistivity is typically off by a factor of 1.6, either way, where the mark was 1.5. The worst three are off by 2.5 to 3, and the conductivity itself typically by 22%. Of 21 pairs of their samples that differ clearly, 15 are in the right order. A twelfth impurity gave no result. It's much worse for dopants that give free carriers. For five in Si, 3C-SiC and GaN, the measured added resistivity is typically four times r²SCAN's, and can be far more, probably because the carriers' own scattering is left out. So these values aren't those of a crystal with that many free carriers. The change in the force constants is cut off beyond the nearest atoms, in every method alike. Against r²SCAN's own forces for a frozen sound wave, on ten dopants, that put the bonds' part of the scattering off by about 10% in the middle of the acoustic band, and by a typical factor of 1.5 (2.7 at worst) at the lowest frequencies tested, either way. Against published calculations of 12 defects, r²SCAN's added resistivity is within 40% for nine. For three shallow dopants it's about two to four times smaller than theirs, which we haven't explained."}, "results": {"r²SCAN": {"mean_conductivity_at_300_K_without_free_carriers_W_per_m_K": {"pure": 25.3, "1e17 per cm³": 25.3, "1e18 per cm³": 25.3, "1e19 per cm³": 25.0, "1e20 per cm³": 22.7, "1e21 per cm³": 16.0}, "defects_per_cm3_that_lower_it_by": {"a tenth": 9.7e+19, "half": "over 1e21"}, "with_1e20_defects_per_cm3": {"fall_at_300_K_percent": 10, "added_thermal_resistivity_at_300_K_m_K_per_kW": 4.5, "conductivity_at_300_K_with_part_of_the_scattering_W_per_m_K": {"the change of mass alone": 25.3, "the change of the bonds alone": 22.7}, "other_conductivities_W_per_m_K": {"at 200 K": {"pure": 42.9, "with_defects": 36.1}, "at 400 K": {"pure": 17.5, "with_defects": 16.3}, "at 600 K": {"pure": 10.3, "with_defects": 9.92}, "with boundaries that limit free paths to 20 nm, at 300 K": {"pure": 3.37, "with_defects": 3.18}, "with boundaries that limit free paths to 100 nm, at 300 K": {"pure": 7.73, "with_defects": 7.01}, "with boundaries that limit free paths to 1000 nm, at 300 K": {"pure": 16.4, "with_defects": 14.5}}, "below_which_half_of_the_heat_is_carried_by_relaxation_times_at_300_K": {"frequency_THz": {"pure": 1.1}, "free_path_nm": {"pure": 420}}, "mean_scattering_rates_of_phonons_at_300_K_per_ns": {"0.5 THz": {"by_the_defects": 0.0082, "by_their_mass_alone": 2.5e-05, "by_their_bonds_alone": 0.0082, "in_the_pure_crystal": 2.8}, "1 THz": {"by_the_defects": 0.36, "by_their_mass_alone": 0.00065, "by_their_bonds_alone": 0.36, "in_the_pure_crystal": 5.0}, "1.5 THz": {"by_the_defects": 16, "by_their_mass_alone": 0.0099, "by_their_bonds_alone": 16, "in_the_pure_crystal": 29}, "2 THz": {"by_the_defects": 9.1, "by_their_mass_alone": 0.0078, "by_their_bonds_alone": 9.4, "in_the_pure_crystal": 100}}}, "lowest_resonance": "none up to 2.8 THz, below which over 90% of the pure crystal's heat is carried", "the_guest's_neighbours": [{"to": "4 In", "distance_Å": 2.59, "stretching_constant_eV_per_Å2": 6.6}], "As's_neighbours_in_the_pure_crystal": [{"to": "4 In", "distance_Å": 2.65, "stretching_constant_eV_per_Å2": 5.2}], "principal_stiffnesses_against_moving_that_atom_alone_eV_per_Å2": {"Ge": [10.3, 10.3, 10.3], "As in the pure crystal": [9.4, 9.4, 9.4]}}, "HSE06": {"mean_conductivity_at_300_K_without_free_carriers_W_per_m_K": {"pure": 28.4, "1e17 per cm³": 28.4, "1e18 per cm³": 28.4, "1e19 per cm³": 28.1, "1e20 per cm³": 25.7, "1e21 per cm³": 18.3}, "defects_per_cm3_that_lower_it_by": {"a tenth": 1.1e+20, "half": "over 1e21"}, "with_1e20_defects_per_cm3": {"fall_at_300_K_percent": 9.4, "added_thermal_resistivity_at_300_K_m_K_per_kW": 3.7, "conductivity_at_300_K_with_part_of_the_scattering_W_per_m_K": {"the change of mass alone": 28.4, "the change of the bonds alone": 25.7}, "other_conductivities_W_per_m_K": {"at 200 K": {"pure": 47.7, "with_defects": 40.8}, "at 400 K": {"pure": 19.9, "with_defects": 18.5}, "at 600 K": {"pure": 11.9, "with_defects": 11.4}, "with boundaries that limit free paths to 20 nm, at 300 K": {"pure": 3.5, "with_defects": 3.3}, "with boundaries that limit free paths to 100 nm, at 300 K": {"pure": 8.21, "with_defects": 7.49}, "with boundaries that limit free paths to 1000 nm, at 300 K": {"pure": 18.0, "with_defects": 16.1}}, "below_which_half_of_the_heat_is_carried_by_relaxation_times_at_300_K": {"frequency_THz": {"pure": 1.1}, "free_path_nm": {"pure": 470}}, "mean_scattering_rates_of_phonons_at_300_K_per_ns": {"0.5 THz": {"by_the_defects": 0.0064, "by_their_mass_alone": 2.2e-05, "by_their_bonds_alone": 0.0064, "in_the_pure_crystal": 2.5}, "1 THz": {"by_the_defects": 0.22, "by_their_mass_alone": 0.00052, "by_their_bonds_alone": 0.23, "in_the_pure_crystal": 4.1}, "1.5 THz": {"by_the_defects": 9.9, "by_their_mass_alone": 0.0071, "by_their_bonds_alone": 10, "in_the_pure_crystal": 23}, "2 THz": {"by_the_defects": 9.3, "by_their_mass_alone": 0.0096, "by_their_bonds_alone": 9.6, "in_the_pure_crystal": 88}}}, "lowest_resonance": "none up to 2.9 THz, below which over 90% of the pure crystal's heat is carried", "the_guest's_neighbours": [{"to": "4 In", "distance_Å": 2.58, "stretching_constant_eV_per_Å2": 6.8}], "As's_neighbours_in_the_pure_crystal": [{"to": "4 In", "distance_Å": 2.65, "stretching_constant_eV_per_Å2": 5.3}], "principal_stiffnesses_against_moving_that_atom_alone_eV_per_Å2": {"Ge": [10.6, 10.6, 10.6], "As in the pure crystal": [9.8, 9.8, 9.8]}}, "PBEsol": {"mean_conductivity_at_300_K_without_free_carriers_W_per_m_K": {"pure": 21.6, "1e17 per cm³": 21.6, "1e18 per cm³": 21.5, "1e19 per cm³": 21.2, "1e20 per cm³": 19.1, "1e21 per cm³": 13.2}, "defects_per_cm3_that_lower_it_by": {"a tenth": 8.2e+19, "half": "over 1e21"}, "with_1e20_defects_per_cm3": {"fall_at_300_K_percent": 12, "added_thermal_resistivity_at_300_K_m_K_per_kW": 6.0, "conductivity_at_300_K_with_part_of_the_scattering_W_per_m_K": {"the change of mass alone": 21.6, "the change of the bonds alone": 19.0}, "other_conductivities_W_per_m_K": {"at 200 K": {"pure": 37.1, "with_defects": 30.4}, "at 400 K": {"pure": 14.6, "with_defects": 13.4}, "at 600 K": {"pure": 8.51, "with_defects": 8.14}, "with boundaries that limit free paths to 20 nm, at 300 K": {"pure": 3.21, "with_defects": 2.99}, "with boundaries that limit free paths to 100 nm, at 300 K": {"pure": 7.06, "with_defects": 6.27}, "with boundaries that limit free paths to 1000 nm, at 300 K": {"pure": 14.2, "with_defects": 12.3}}, "below_which_half_of_the_heat_is_carried_by_relaxation_times_at_300_K": {"frequency_THz": {"pure": 1.0}, "free_path_nm": {"pure": 360}}, "mean_scattering_rates_of_phonons_at_300_K_per_ns": {"0.5 THz": {"by_the_defects": 0.016, "by_their_mass_alone": 3.1e-05, "by_their_bonds_alone": 0.016, "in_the_pure_crystal": 3.2}, "1 THz": {"by_the_defects": 0.91, "by_their_mass_alone": 0.00092, "by_their_bonds_alone": 0.93, "in_the_pure_crystal": 7.5}, "1.5 THz": {"by_the_defects": 25, "by_their_mass_alone": 0.014, "by_their_bonds_alone": 26, "in_the_pure_crystal": 40}, "2 THz": {"by_the_defects": 17, "by_their_mass_alone": 0.0086, "by_their_bonds_alone": 18, "in_the_pure_crystal": 110}}}, "lowest_resonance": "none up to 2.6 THz, below which over 90% of the pure crystal's heat is carried", "the_guest's_neighbours": [{"to": "4 In", "distance_Å": 2.59, "stretching_constant_eV_per_Å2": 6.5}], "As's_neighbours_in_the_pure_crystal": [{"to": "4 In", "distance_Å": 2.65, "stretching_constant_eV_per_Å2": 5.2}], "principal_stiffnesses_against_moving_that_atom_alone_eV_per_Å2": {"Ge": [9.8, 9.8, 9.8], "As in the pure crystal": [9.1, 9.1, 9.1]}}}, "agreement": "At 300 K, 1e20 of these defects per cm³ lower the mean conductivity by 10% in r²SCAN, 9.4% in HSE06 and 12% in PBEsol. So the methods roughly agree on the added resistivity, whose largest value is 1.65 times the smallest. Beside that of the As that it replaces, the guest's mean stiffness is 9% higher in r²SCAN, 9% higher in HSE06 and 8% higher in PBEsol. In every method the change of the bonds alone scatters more than that of mass. None of them has a resonance in the range that was searched.", "structure": {"host": {"cell_in_Å": {"r²SCAN": {"a": 6.131}, "HSE06": {"a": 6.109}, "PBEsol": {"a": 6.123}}, "sites_in_r²SCAN": [["In", "4a", 0.0, 0.0, 0.0], ["As", "4c", 0.25, 0.25, 0.25]], "starting_structure": "a measured one from the Crystallography Open Database"}, "the_guest's_place_in_r²SCAN_as_fractions_of_the_cell": [0.25, 0.25, 0.25], "nearby_atoms_in_r²SCAN_in_Å_from_the_guest_with_x_along_a_and_y_in_the_plane_of_a_and_b": [["Ge", 0.0, 0.0, 0.0], ["In", -1.49, -1.49, -1.5], ["In", 1.5, 1.5, -1.5], ["In", 1.5, -1.49, 1.49], ["In", -1.49, 1.5, 1.49], ["As", 3.07, 3.07, -0.02], ["As", -3.07, -3.07, -0.02], ["As", -3.07, -0.01, -3.07], ["As", 0.02, 3.07, -3.07], ["As", 3.07, -0.01, 3.07], ["As", 0.02, -3.07, 3.07], ["As", 3.07, -3.07, 0.01], ["As", -0.01, -3.07, -3.07], ["As", 3.07, 0.02, -3.07], ["As", -3.07, 3.07, 0.01], ["As", -3.07, 0.02, 3.07], ["As", -0.01, 3.07, 3.07]]}, "notes": {"on all the methods": ["These values are for this defect alone, spread at random, with no clusters or precipitates. The higher concentrations may be far more than the crystal can dissolve.", "A charged defect comes with free carriers or with other defects that balance its charge, and their own scattering is left out, as is any heat that carriers conduct. For a shallow dopant, the free carriers can scatter more than the dopant does.", "The charge's pull on the ions is included only within the supercell. In 16 tests in r²SCAN, carrying it on to 11 Å by Coulomb's law typically raised the added resistivity by about 10% (from −4 to +21%), so it's probably a little low here, unless other charges screen that pull. The rates at the lowest frequencies typically rose by half, and at most nearly threefold, while some others fell. In 56 more tests it moved the lowest resonance by over 10% in about a tenth, and at most by a factor of two.", "Spin–orbit coupling is left out.", "In r²SCAN, the added resistivity at 1e20 per cm³ changes by 1.5% without the finest mesh of wavevectors, by relaxation times, and by 25% if the second neighbours' own force constants come from the strain alone. So the change in the bonds reaches far, and some of it probably lies beyond the atoms that were moved.", "The pure crystal's band gap closes, or nearly so, at Γ in r²SCAN and PBEsol. The supercells' k-points avoid Γ, and have a gap.", "The pure crystal's own force constants and scattering rates were calculated once beforehand, in 125 core-hours, which the runs below leave out.", "VASP prints its BRMIX warning once in a charged cell's first, rough run, since that starts from neutral atoms' density. That one is harmless."]}, "run_times": ["r²SCAN relaxation in VASP, 2 runs (64 to 216 atoms): 274 to 732 s each on 32 vCPUs (AMD EPYC).", "r²SCAN relaxation in VASP (64 atoms): 76 s on 16 vCPUs (Intel Xeon).", "r²SCAN force constants in VASP (64 atoms): 645 s on 16 vCPUs (AMD EPYC).", "the change in the force constants, and the supercell's stability, 4 runs: 2 s each on 4 vCPUs (AMD EPYC, Intel Xeon).", "r²SCAN force constants in VASP, 2 runs (216 atoms): 865 to 1,518 s each on 32 vCPUs (Intel Xeon).", "the T-matrix, and the Boltzmann equation in phono3py, 3 runs: 282 to 345 s each on 16 vCPUs (AMD EPYC, Intel Xeon).", "the scattering's phase shifts, for any resonances, 3 runs: 89 to 124 s each on 16 vCPUs (Intel Xeon).", "HSE06 relaxation in VASP (64 atoms): 307 s on 16 vCPUs (Intel Xeon).", "HSE06 force constants in VASP (64 atoms): 1,334 s on 16 vCPUs (AMD EPYC).", "PBEsol relaxation in VASP (64 atoms): 61 s on 16 vCPUs (Intel Xeon).", "PBEsol force constants in VASP (64 atoms): 198 s on 16 vCPUs (AMD EPYC)."]}